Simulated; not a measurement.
{"formula": "CsAgCo2Cl8", "space_group": "P1", "property": "altermagnetism and spin splitting", "method": {"name": "r²SCAN+U+rVV10 (U = 2.3 eV on Co)", "program": "dft", "known_error": "Its classing of a given order agreed with a second analysis for all 137 antiferromagnets in our tests, so it is as sure as the calculated order and structure."}, "notes": ["The remaining notes are on the crystal's structure and ground state.", "In our tests on five chlorides and bromides, the gap in r²SCAN with a U was up to 1.5 eV too narrow.", "r²SCAN+U+rVV10 can choose the wrong magnetic order, or give one to a crystal that really has none.", "With a U, an order of the d orbitals can distort a crystal far more than it really does."], "structure": {"cell": {"a": 6.291, "b": 6.339, "c": 9.688, "alpha": 90.51, "beta": 108.09, "gamma": 119.51}, "sites": [["Cs", "1a", 0, 0, 0], ["Ag", "1a", 0.9958, 0.5045, 0.5008], ["Co", "1a", 0.4894, 0.2489, 0.7423], ["Co", "1a", 0.5025, 0.7586, 0.2581], ["Cl", "1a", 0.1061, 0.2181, 0.67], ["Cl", "1a", 0.2122, 0.448, 0.3233], ["Cl", "1a", 0.3403, 0.6706, 0.0164], ["Cl", "1a", 0.4416, 0.8917, 0.6777], ["Cl", "1a", 0.543, 0.1085, 0.3335], ["Cl", "1a", 0.6573, 0.327, 0.9842], ["Cl", "1a", 0.7496, 0.5597, 0.6629], ["Cl", "1a", 0.8894, 0.8028, 0.3342]], "relaxed_in": "r²SCAN+U+rVV10 (U = 2.3 eV on Co)", "starting_structure": "a calculated one from the Alexandria database"}, "values": {"is_altermagnet": false, "largest_spin_moment_within_a_sphere_μB": 2.8}, "ground_state": {"method": "r²SCAN+U+rVV10", "program": "dft", "energy_above_hull_meV_per_atom": 105, "magnetic_order": "antiferromagnetic"}, "notes_on_the_results": {"notes": ["In the calculated order, spins are parallel out to 5.65 Å, and opposed in half of the Co1–Co2 pairs at 5.72 Å and in none at 5.88 Å. An element's sites are numbered as they come in the structure. The real crystal's pattern can be another.", "It isn't an altermagnet, since a translation takes one spin's atoms to the other's, which makes the two spins' bands the same at every k-point. None of the orders that were searched is one.", "The remaining notes are on the crystal's structure and ground state.", "The crystal's relaxation began in space group R-3 with 12 atoms in the primitive cell, and didn't keep that symmetry."]}}